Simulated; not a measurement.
{"formula": "Lu2Si2O7", "space_group": "P2_1/c", "property": "Seebeck coefficient against doping and temperature", "of": {"carriers": "electrons"}, "method": {"name": "Boltzmann equation at a constant relaxation time, on r²SCAN's bands with spin–orbit coupling", "program": "The DFT code and BoltzTraP2 26.3.1", "known_error": "In our only tests with gaps over 1 eV in r²SCAN, on three oxides and TiCoSb, whose gaps reach 2.2 eV, it fell short of all 14 measured coefficients, typically by a third. Our checks add no k-points between the lines that a note describes, so a value can occasionally be off by several times what they show, above all where many bands cross near an edge, as in a supercell."}, "notes": ["Each mass is that of one parabolic band with as many electrons and the same conductivity or Seebeck coefficient.", "The values without an axis are for grains of all orientations side by side. In so low a symmetry the axes are the conductivity's principal ones, which are found anew at each doping and temperature.", "While one sign of carrier conducts, the coefficient depends on how the relaxation time changes with energy, and not on its length. The second set of values has scattering in proportion to the density of states, which in doped crystals missed measurements by more, nearly always falling short, and sometimes had the wrong sign.", "The highest power factor is sought among the dopings of 10¹⁷ to 10²¹ per cm³ that give the coefficient the carriers' own sign, and leave the Fermi level within 0.5 eV of the gap.", "Doping only moves the Fermi level in the static crystal's bands, which is crude at 10²¹ per cm³. Phonon drag and polarons are left out, and whether the crystal can be so doped or so heated isn't calculated.", "The remaining notes are on the crystal's structure and ground state.", "The gap in r²SCAN is typically 20 to 30% too narrow, by our tests."], "values": {"net_doping_per_cm3": [1e+18, 1e+19, 1e+20, 1e+21], "seebeck_coefficient_microvolt_per_K": {"300 K": [-397, -206, -65, null], "600 K": [-487, -292, -119, null], "900 K": [-540, -344, -161, null]}, "seebeck_coefficient_with_scattering_by_density_of_states_microvolt_per_K": {"300 K": [-352, -166, -41, null], "600 K": [-439, -245, -82, null], "900 K": [-490, -294, -116, null]}, "seebeck_coefficient_by_axis_microvolt_per_K": {"best conducting": {"300 K": [null, null, -65, null], "600 K": [-487, -292, -119, null], "900 K": [-540, -344, -163, null]}, "second": {"300 K": [-397, -206, -65, null], "600 K": [-487, -292, -120, null], "900 K": [-541, -345, -160, null]}, "third": {"300 K": [-397, -207, -65, null], "600 K": [-487, -292, -119, null], "900 K": [-540, -343, -159, null]}}, "conductivity_over_relaxation_time_1e18_per_ohm_m_s": {"300 K": [0.059, 0.58, 5.5, null], "600 K": [0.057, 0.57, 5.4, null], "900 K": [0.055, 0.55, 5.3, null]}, "conductivity_over_relaxation_time_by_axis_1e18_per_ohm_m_s": {"best conducting": {"300 K": [null, null, 5.6, null], "600 K": [0.057, 0.57, 5.5, null], "900 K": [0.055, 0.55, 5.4, null]}, "second": {"300 K": [0.059, 0.59, 5.6, null], "600 K": [0.057, 0.57, 5.5, null], "900 K": [0.055, 0.55, 5.3, null]}, "third": {"300 K": [0.057, 0.57, 5.4, null], "600 K": [0.056, 0.55, 5.3, null], "900 K": [0.054, 0.53, 5.1, null]}}, "fermi_level_above_the_conduction_band_bottom_eV": {"300 K": [-0.05, 0.02, 0.16, null], "600 K": [-0.16, -0.04, 0.14, null], "900 K": [-0.29, -0.11, 0.12, null]}, "conductivity_mass_in_electron_masses": {"300 K": [0.48, 0.48, 0.51, null], "600 K": [0.5, 0.5, 0.52, null], "900 K": [0.51, 0.52, 0.53, null]}, "seebeck_mass_in_electron_masses": {"300 K": [0.47, 0.47, 0.48, null], "600 K": [0.48, 0.48, 0.48, null], "900 K": [0.48, 0.48, 0.48, null]}, "highest_power_factor_over_relaxation_time_1e10_W_per_m_K2_s": {"300 K": 2.8, "600 K": 7.8, "900 K": 14}, "doping_at_that_power_factor_per_cm3": {"300 K": 3e+19, "600 K": 8e+19, "900 K": 1e+20}, "seebeck_coefficient_at_that_power_factor_microvolt_per_K": {"300 K": -130, "600 K": -136, "900 K": -140}, "gap_of_these_bands_eV": 5.4}, "structure": {"cell": {"a": 4.703, "b": 10.629, "c": 5.492, "beta": 96.25}, "sites": [["Lu", "4e", 0.3912, 0.1512, 0.5925], ["Si", "4e", 0.1396, 0.613, 0.3534], ["O", "2a", 0, 0, 0], ["O", "4e", 0.1198, 0.2045, 0.2567], ["O", "4e", 0.2958, 0.5504, 0.1301], ["O", "4e", 0.3779, 0.684, 0.5412]], "relaxed_in": "r²SCAN", "starting_structure": "a calculated one from the Open Quantum Materials Database"}, "ground_state": {"method": "r²SCAN", "program": "dft", "energy_above_hull_meV_per_atom": 0, "magnetic_order": "none"}, "notes_on_the_results": {"notes": ["The bands have a gap of 5.40 eV, against a gap of 5.49 eV without spin–orbit coupling.", "Within 0.3 eV of their bottom, the conduction bands have minima at Γ (one valley).", "The sums count the calculated bands' states within 1.2 eV of the band edges, with BoltzTraP2's limit on the Fermi function's argument (fd._FD_XMAX) set to 60. For the second set, our script finds the mean squared velocity at each energy in bins of 0.005 meV, on up to eight randomly shifted k-meshes.", "BoltzTraP2 interpolated the bands from 403 k-points that symmetry leaves distinct, and misses further points near the edges by about 1 meV. The crystal's lattice planes lie up to 10.6 Å apart, so each k-point near a band edge was put on a line of 12 across the zone, at right angles to those planes. As a check, the sums were repeated with lines of half as many, and with a Fourier series that is smoother from one line to the next, each time with other random shifts. That changes the given tables of Seebeck coefficients and conductivities by 4% or less, with a coefficient's size taken as at least 86 μV/K and at most 500. Any that it changes by over 5%, or doesn't give, is null, as is an axis's coefficient wherever its conductivity is. So is any mass or power factor that rests on one, or itself changes by over 10%, or whose best doping isn't settled.", "A Seebeck coefficient is also null where the Fermi level would lie over 0.5 eV beyond the gap, which wasn't calculated."]}, "run_times": {"this_property": ["r²SCAN+SOC single point with band energies, 3 runs (22 atoms, 40 k-points): from 32 s (bands at 42 k-points) to 43 s (bands at 87 k-points) on 16 vCPUs (AMD EPYC), summing to 1.8 min.", "r²SCAN+SOC single point with band energies, 2 runs (22 atoms, 40 k-points, bands at 128 k-points): 58 to 73 s each on 16 vCPUs (Intel Xeon).", "BoltzTraP2, band interpolation and Boltzmann transport, 3 runs (22 atoms, 27 bands): from 29 s to 39 s (both of those: 403 irreducible k-points) on 4 vCPUs (AMD EPYC), summing to 1.8 min.", "BoltzTraP2, band interpolation and search for valleys (22 atoms, 27 bands, 153 irreducible k-points): 2 s on 4 vCPUs (AMD EPYC).", "Together these used 71 vCPU-minutes."]}}